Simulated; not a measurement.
{"formula": "Mo2C", "space_group": "P-3m1", "property": "optical response and colour of a metal", "method": {"name": "r²SCAN", "program": "dft", "known_error": "In our tests on 21 metals, its reflectance near 633 nm missed the measured one by 4 percentage points in the median, but by 19 to 28 in copper, TiN and AuAl₂, and in an earlier test by 38 in VN."}, "notes": ["The spectrum is that of independent particles, without local fields or spin–orbit coupling. The free electrons' damping isn't calculated, but taken as 0.1 eV. The transitions between bands are smeared by 0.1 eV, and their lifetimes, which would smooth peaks and dips, are left out.", "A reflectance is a flat surface's at normal incidence, and the colour is that of its mirror reflection in daylight. They and ε are means over polarisations. The film is free-standing and has that mean ε, and the sunlight is AM1.5G. The sphere is far smaller than the wavelength, and a value for a range is a mean over photon energy. The dip is the lowest clear local minimum from 390 to 750 nm, and its place is only rough.", "The lowest plasmon is taken as the first energy at which ε₁ rises through zero with an ε₂ under 2, or under 5 if that zero is sharp. The strongest peak of energy loss can lie far higher. Over 8 eV ε₁ often grazes zero, so the plasmon can be many eV wide, and another zero could have counted. Its energy hasn't been tested against measurement."], "values": {"unscreened_plasma_energy_of_free_electrons_eV": 6.61, "least_unscreened_plasma_energy_over_polarisations_eV": 6.08, "polarisation_of_plasmon_and_onset": "along c", "lowest_plasmon_eV": 20.91, "interband_onset_eV": null, "reflectance_percent": {"450 nm": 53, "550 nm": 58, "633 nm": 61, "650 nm": 60}, "permittivity_at_633_nm": {"ε1": -2.4, "ε2": 28}, "dip_in_reflectance": {"wavelength_nm": 490, "reflectance_percent": 50}, "interband_ε2": {"0.5 eV": 45, "0.75 eV": 41, "1 eV": 29, "1.25 eV": 31, "1.5 eV": 41, "2 eV": 27, "3 eV": 21, "5 eV": 10}, "plasmonic_quality_−ε1/ε2_at_633_nm": 0.09, "colour_CIELAB": {"L*": 80, "a*": 3, "b*": 5, "C*": 6}, "sunlight_absorbed_by_an_opaque_piece_percent": 36, "daylight_through_a_10_nm_film_percent": 19, "width_of_hyperbolic_range_eV": 0.0, "absorption_of_a_small_sphere_in_water_um2_per_um3": {"400 to 700 nm": 11, "700 to 1350 nm": 4.0}, "mean_interband_ε2_from_800_to_2500_nm": 37}, "structure": {"cell": {"a": 3.052, "c": 4.645}, "sites": [["Mo", "2d", "1/3", "2/3", 0.2505], ["C", "1a", 0, 0, 0]], "relaxed_in": "r²SCAN", "starting_structure": "a calculated one from the Materials Project"}, "ground_state": {"method": "r²SCAN", "program": "dft", "energy_above_hull_meV_per_atom": 66, "magnetic_order": "none"}, "notes_on_the_results": {"notes": ["The free electrons' plasma energy is 6.61 eV (6.1 across c and 7.6 along c). The plasmon is given for light polarised along c, where the crystal conducts best. That polarisation's ε₁ first rises through zero at 1.78 eV, but with an ε₂ of 18 that is too damped to count as a plasmon. The lowest zero that is sharp, or has little loss, is the plasmon at 20.91 eV.", "Up to 8 eV, the mean ε₂ of the transitions between bands has local peaks of 49 at 0.6 eV, 41 at 1.5 eV and 23 at 3.2 eV. For light polarised along c, the ε₂ of the transitions between bands is already over 1 at 0.3 eV, the lowest energy that is looked at, so no onset is given. A clear window, in which it stays under 1 just above the plasmon, is looked for only where the plasmon lies under 5 eV.", "At 633 nm, by axis, ε is −5.7 + 27i across c and 4.2 + 28i along c. Depending on the polarisation, it reflects 62% across c and 57% along c, a contrast of 5 points.", "The absorption of a small sphere of it in water has no strong, clear peak between 0.5 and 5 eV, but rises to 52 μm² per μm³ by 5 eV. The sphere's plasmon needs ε₁ near −3.5 and a small ε₂.", "From 2.80 eV to 3.27 eV, ε₁ is negative for one polarisation and positive for another, and that is the widest of several such stretches. But to count as hyperbolic it has to be larger in size than ε₂ in both, and no such range is 0.05 eV wide. Within that stretch it comes nearest at 3.20 eV, where ε is 1.9 + 26i across c and −1.2 + 19i along c.", "The remaining notes are on the crystal's structure and ground state.", "The crystal lies 66 meV per atom above another structure of this formula, one from the Materials Project in space group Pbcn."]}, "run_times": {"this_property": ["r²SCAN single point with independent-particle optics (3 atoms, 1,920 k-points, 23 empty bands): 3.9 min on 4 vCPUs (AMD EPYC)."]}}